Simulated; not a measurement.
{"formula": "NH4Al(CO3)(OH)2", "space_group": "Pnma", "property": "effective masses", "method": {"name": "r²SCAN+rVV10 without spin–orbit coupling or phonons, as the bare bands' conductivity masses, averaged over each edge's carriers at 300 K", "program": "The DFT code and BoltzTraP2 26.3.1", "known_error": "We have no test on bands as narrow as its holes', whose masses depend strongly on the functional, and whose real carriers often hop as small polarons, while in our tests the electrons' masses of 12 semiconductors were 8% off HSE06's."}, "notes": ["A carrier's mass is the harmonic mean over directions.", "The distance to the next band is the least at one k-point, among the states within 0.1 eV of the edge.", "The remaining notes are on the crystal's structure and ground state.", "The gap in r²SCAN+rVV10 is typically 20 to 30% too narrow, by our tests."], "structure": {"cell": {"a": 5.7, "b": 6.488, "c": 11.863}, "sites": [["N", "4c", 0.2324, 0.25, 0.1041], ["H", "4c", 0.0561, 0.25, 0.0833], ["H", "4c", 0.334, 0.25, 0.0323], ["H", "8d", 0.2334, 0.6225, 0.6541], ["H", "8d", 0.2384, 0.5279, 0.8338], ["Al", "4c", 0.484, 0.25, 0.7504], ["C", "4c", 0.2375, 0.25, 0.5387], ["O", "4c", 0.0373, 0.25, 0.5911], ["O", "4c", 0.2424, 0.25, 0.4317], ["O", "4c", 0.4313, 0.25, 0.5945], ["O", "8d", 0.2337, 0.058, 0.7664]], "relaxed_in": "r²SCAN+rVV10", "starting_structure": "a calculated one from the Materials Cloud three-dimensional crystals database, as copied in the data set Massive Atomic Diversity"}, "values": {"electron_mass_mₑ": 0.62, "electron_masses_by_direction_mₑ": {"along c": 0.55, "along a": 0.56, "along b": 0.83}, "electron_density_of_states_mass_mₑ": 0.62, "effective_density_of_conduction_states_at_300_K_per_cm3": 1.2e+19, "conduction_bottom_at": "Γ", "distance_to_the_next_conduction_band_eV": 0.33, "hole_mass_mₑ": 5.1, "hole_masses_by_direction_mₑ": {"along a": 2.9, "along c": 5.5, "along b": 16}, "hole_density_of_states_mass_mₑ": 5.2, "effective_density_of_valence_states_at_300_K_per_cm3": 3e+20, "valence_top_at": "Γ", "distance_to_the_next_valence_band_eV": 0.0}, "ground_state": {"method": "r²SCAN+rVV10", "program": "dft", "energy_above_hull_meV_per_atom": 0, "magnetic_order": "none"}, "run_times": {"this_property": ["r²SCAN+rVV10 single point with band energies, 5 runs (56 atoms, 24 k-points): from 11 s (bands at 33 k-points) to 34 s (bands at 320 k-points) on 16 vCPUs (AMD EPYC), summing to 2.0 min.", "BoltzTraP2, band interpolation and Boltzmann transport (56 atoms, 6 bands, 272 irreducible k-points): 3 s on 4 vCPUs (Intel Xeon).", "Together these used 33 vCPU-minutes."]}}